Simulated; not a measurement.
{"series": "on amorphous InGaZnO₄ with 6.9 OH per nm²: M(NMe₂)₃ binds at O–H and loses NMe₂ as HNMe₂", "what_changes": "the central atom M", "about": "These values are gathered from the members' own records, and the series may have further members that aren't given here. A pair of members is compared in the methods that have both. The methods disagree on it if two put it in opposite orders, each by more than any stated margin, and it's otherwise too close to tell if one is within that margin. Signs are counted likewise. A percentage is null where the mean size is within the margin. Agreement between methods doesn't show that they're right.", "quantities": [{"quantity": "the adsorption energy, in eV", "methods_and_checks": ["Plane-wave PAW DFT on slabs in VASP 6.6.1, with no zero-point terms. A learned potential proposed the structures, r²SCAN+rVV10 converged them, and any other method is a single point on those. This sort of step missed our check against measurements. Against 4 measured apparent activation energies, of silanes with silica's OH and of water with Al–CH₃, with zero-point terms added, r²SCAN+rVV10 was off by 0.27 eV on average (31% of their mean size), and too low in 2. On the same structures the error was 0.26 eV (30%) in HSE06-D3(BJ), 0.28 eV (33%) in rev-vdW-DF2, 0.48 eV (56%) in RPBE. Of 5 differences over 0.3 eV between those cases, r²SCAN+rVV10 had the right sign in 3, and was off by 0.45 eV (55%) on average. One reference was measured in supercritical CO₂, and one is our slope through two measured rates. No barrier of a metal precursor, or on a nitride, was checked. As a rough test of energies, one molecule's ligand exchanges in r²SCAN+rVV10 released this share of a whole cycle's measured heat, which includes the film's condensation: 72% for Al₂O₃. These checks, and any counts of repeated searches, are from calculations in our DFT code, another code. On our DFT code's structures for 81 cases, VASP's barriers and energies differed from that code's by a mean 0.016 eV in r²SCAN+rVV10 (1.4% of their mean size), by 0.009 eV or less in HSE06-D3(BJ) and RPBE (under 1%), and by 0.031 eV in rev-vdW-DF2 (3%). In the 38 quickest of 64 cases that were repeated whole, r²SCAN+rVV10's values differed by a median 0.013 eV (1%). But three of those searches ended with another path or site, and had values up to fourfold, or 1.5 eV, apart. RPBE has no dispersion term, so can put a state that dispersion binds, as it does a large adsorbed molecule, far too high. The methods' agreement is therefore also counted without it."], "members": [{"member": "Ga (monomer)", "note": "Its own record lists a doubt. In its adsorbed state a bond of the surface's own has already changed. It lies at whichever site of one amorphous patch its own search chose, so a difference from another member can be that of their sites.", "r²SCAN+rVV10": -2.98, "HSE06-D3(BJ)": -2.79, "rev-vdW-DF2": -2.63, "RPBE": -0.91}, {"member": "In (monomer)", "note": "Its own record lists a doubt. Its largest rise ends at a product far above its lowest. It lies at whichever site of one amorphous patch its own search chose, so a difference from another member can be that of their sites.", "r²SCAN+rVV10": -3.48, "HSE06-D3(BJ)": -3.16, "rev-vdW-DF2": -2.92, "RPBE": -0.08}], "agreement": {"margin": 0.03, "all methods but RPBE": {"on_each_member's_sign": {"agree": 2, "disagree": 0}, "on_each_pair's_order": {"agree": 1, "disagree": 0}}, "all methods": {"on_each_member's_sign": {"agree": 2, "disagree": 0}, "on_each_pair's_order": {"agree": 0, "disagree": 1}}, "HSE06-D3(BJ) against r²SCAN+rVV10": {"on_each_member's_sign": {"agree": 2, "disagree": 0}, "on_each_pair's_order": {"agree": 1, "disagree": 0}, "mean_difference": 0.255, "mean_absolute_difference_as_percent_of_the_mean_size": 7.9, "mean_absolute_difference_in_changes_between_members_as_percent_of_their_mean_size": 26.0}, "rev-vdW-DF2 against r²SCAN+rVV10": {"on_each_member's_sign": {"agree": 2, "disagree": 0}, "on_each_pair's_order": {"agree": 1, "disagree": 0}, "mean_difference": 0.455, "mean_absolute_difference_as_percent_of_the_mean_size": 14.1, "mean_absolute_difference_in_changes_between_members_as_percent_of_their_mean_size": 42.0}, "RPBE against r²SCAN+rVV10": {"on_each_member's_sign": {"agree": 2, "disagree": 0}, "on_each_pair's_order": {"agree": 0, "disagree": 1}, "mean_difference": 2.73, "mean_absolute_difference_as_percent_of_the_mean_size": 84.7, "mean_absolute_difference_in_changes_between_members_as_percent_of_their_mean_size": 266.0}}}, {"quantity": "the reaction energy, in eV", "methods_and_checks": ["Plane-wave PAW DFT on slabs in VASP 6.6.1, with no zero-point terms. A learned potential proposed the structures, r²SCAN+rVV10 converged them, and any other method is a single point on those. This sort of step missed our check against measurements. Against 4 measured apparent activation energies, of silanes with silica's OH and of water with Al–CH₃, with zero-point terms added, r²SCAN+rVV10 was off by 0.27 eV on average (31% of their mean size), and too low in 2. On the same structures the error was 0.26 eV (30%) in HSE06-D3(BJ), 0.28 eV (33%) in rev-vdW-DF2, 0.48 eV (56%) in RPBE. Of 5 differences over 0.3 eV between those cases, r²SCAN+rVV10 had the right sign in 3, and was off by 0.45 eV (55%) on average. One reference was measured in supercritical CO₂, and one is our slope through two measured rates. No barrier of a metal precursor, or on a nitride, was checked. As a rough test of energies, one molecule's ligand exchanges in r²SCAN+rVV10 released this share of a whole cycle's measured heat, which includes the film's condensation: 72% for Al₂O₃. These checks, and any counts of repeated searches, are from calculations in our DFT code, another code. On our DFT code's structures for 81 cases, VASP's barriers and energies differed from that code's by a mean 0.016 eV in r²SCAN+rVV10 (1.4% of their mean size), by 0.009 eV or less in HSE06-D3(BJ) and RPBE (under 1%), and by 0.031 eV in rev-vdW-DF2 (3%). In the 38 quickest of 64 cases that were repeated whole, r²SCAN+rVV10's values differed by a median 0.013 eV (1%). But three of those searches ended with another path or site, and had values up to fourfold, or 1.5 eV, apart. RPBE has no dispersion term, so can put a state that dispersion binds, as it does a large adsorbed molecule, far too high. The methods' agreement is therefore also counted without it."], "members": [{"member": "Ga (monomer)", "note": "Its own record lists a doubt. It lies at whichever site of one amorphous patch its own search chose, so a difference from another member can be that of their sites.", "r²SCAN+rVV10": -2.31, "HSE06-D3(BJ)": -2.14, "rev-vdW-DF2": -1.96, "RPBE": -0.54}, {"member": "In (monomer)", "note": "Its own record lists a doubt. Its largest rise ends at a product far above its lowest. It lies at whichever site of one amorphous patch its own search chose, so a difference from another member can be that of their sites.", "r²SCAN+rVV10": -2.69, "HSE06-D3(BJ)": -2.55, "rev-vdW-DF2": -2.31, "RPBE": -0.77}], "agreement": {"margin": 0.03, "all methods but RPBE": {"on_each_member's_sign": {"agree": 2, "disagree": 0}, "on_each_pair's_order": {"agree": 1, "disagree": 0}}, "all methods": {"on_each_member's_sign": {"agree": 2, "disagree": 0}, "on_each_pair's_order": {"agree": 1, "disagree": 0}}, "HSE06-D3(BJ) against r²SCAN+rVV10": {"on_each_member's_sign": {"agree": 2, "disagree": 0}, "on_each_pair's_order": {"agree": 1, "disagree": 0}, "mean_difference": 0.155, "mean_absolute_difference_as_percent_of_the_mean_size": 6.2, "mean_absolute_difference_in_changes_between_members_as_percent_of_their_mean_size": 7.9}, "rev-vdW-DF2 against r²SCAN+rVV10": {"on_each_member's_sign": {"agree": 2, "disagree": 0}, "on_each_pair's_order": {"agree": 1, "disagree": 0}, "mean_difference": 0.365, "mean_absolute_difference_as_percent_of_the_mean_size": 14.6, "mean_absolute_difference_in_changes_between_members_as_percent_of_their_mean_size": 7.9}, "RPBE against r²SCAN+rVV10": {"on_each_member's_sign": {"agree": 2, "disagree": 0}, "on_each_pair's_order": {"agree": 1, "disagree": 0}, "mean_difference": 1.84, "mean_absolute_difference_as_percent_of_the_mean_size": 73.8, "mean_absolute_difference_in_changes_between_members_as_percent_of_their_mean_size": 39.5}}}]}